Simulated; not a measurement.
{"material": "amorphous Ho₀.₈Mg₀.₂O₁.₄ on InGaP₂", "family": "amorphous insulators on silicon, germanium and other cubic channels", "design": {"channel": "InGaP2", "host": "Ho", "guest": "Mg", "share": 0.2, "nitrogen": 0}, "what": "one periodic stack of amorphous Ho₀.₈Mg₀.₂O₁.₄ and InGaP₂(001), with two interfaces", "formula": "Ga24Ho44In24Mg11O89P40", "method": "A stack is periodic, with two abrupt interfaces on InGaP₂(001), and has no native oxide, interlayer, hydrogen or fixed charge. Both of the channel's faces end in Ga and In. The insulator has just enough extra anions to take the electrons of the faces' cut bonds. The channel is an unstrained, ordered cell of eight atoms, and not a random alloy. The insulator was melted and quenched between the faces by the learned potential PET-MAD, with every mass set to 25 u, under restraints that keep the channel whole, its back bonds free of anions, the anions apart and the film unpolarised. Then r²SCAN relaxed it for up to about eight steps at one k-point, with the channel's inner planes held, and lined up the two sides by the potentials at their atoms. The insulator's edges are medians over 6 cells of the glass alone, which PET-MAD quenched and r²SCAN relaxed. They are from PBE0 with 1/ε∞ of exact exchange, in one snapshot of PET-MAD's zero-point and 300 K vibrations. The channel's edges are HSE06's at r²SCAN's lattice, with the valence edge raised as spin–orbit coupling raises r²SCAN's. The code is our DFT code, but for the channel's lattice and spin–orbit shift and the glass's ε∞, which are VASP's.", "check_against_measurements": {"summary": "This method failed its check, against internal photoemission from one group on 12 channels and photoemission from seven groups on silicon. Between channels, a change in the insulator's conduction edge over the channel's valence edge was 0.68 eV off (root mean square), where 0.5 was allowed and predicting no change gives 0.70. A change of insulator was 0.69 eV off for electrons, against 0.64, and 0.87 for holes, against 0.92. Without silica, both were about twice as far off as predicting no change. Against internal photoemission, the conduction edges of insulators other than silica lay 0.5 eV too low on silicon, on average, and 0.5 eV too high on germanium. Barriers for holes were 0.7 eV too high on average, and Al₂O₃'s and HfO₂'s on silicon 0.9 to 2.3 eV too high. Nine of the alloy channels weren't compared, SiGe among them. The channel's gap, which the barrier for electrons subtracts, is unchecked, as are the density, the permittivity and the bonds.", "properties": {}}, "known_limit": "Where our DFT code holds a lanthanide's 4f shell in the core, it uses pslibrary's PAW files with an added f projector. That projector was set by agreement with VASP, so a repeat in VASP isn't wholly independent.", "caveats": ["The potential feels no long-range field, and it sets where the ions near the interface end up, and so the interface's dipole. Melting eight pairs again in r²SCAN moved their mean barriers by up to 0.7 eV, and the standard errors leave that out.", "A stack has a gap if r²SCAN gives it over 0.3 eV at its one k-point. The others are averaged in, and the mean is unsound if they are the majority.", "The learned potential treated Ho as Y. DFT has Ho with its 4f shell in the core, so the edges leave out any 4f levels.", "By our own rule, a cell is partly crystallised if its cations' strongest Bragg peak is over half a perfect crystal's. Glassy ones have 0.15 to 0.4 of it, and some lie between.", "The hybrid's gaps of these glasses can miss those of real films by about 2 eV either way. Silica's is 9.9 eV against a measured 8.9 (Afanas'ev and Stesmans, 2000)."], "this_stack": {"electron_barrier_ev": 1.585, "hole_barrier_ev": 2.213, "r2scan_gap_at_one_k_point_ev": 2.067}, "mean_of_all_stacks": {"electron_barrier_ev": 1.529, "hole_barrier_ev": 2.268, "percent_with_a_gap": 100.0}, "partly_crystallised": false, "strongest_bragg_peak_of_the_cations": 0.339, "mean_atom_of_the_channel_faces": {"bonds_to_insulator_anions": 2.125, "bonds_to_insulator_cations": 0.062, "bonds_along_the_face": 0.0, "share_with_under_four_bonds": 0.0}, "largest_force_left_ev_angstrom": 0.239, "quench_ps": 13.8, "structure_from_learned_potential": {"lattice_angstrom": [[11.355, 0.0, 0.0], [0.0, 11.355, 0.0], [0.0, 0.0, 32.779]], "sites_fractional": [["Ga", 0.0022, 0.9831, 0.4288], ["In", 0.2593, 0.2782, 0.4346], ["Ga", 0.0144, 0.5146, 0.4271], ["In", 0.2647, 0.7316, 0.4468], ["Ga", 0.4676, 0.99, 0.434], ["In", 0.7979, 0.2753, 0.4328], ["Ga", 0.5038, 0.4838, 0.4273], ["In", 0.7754, 0.7799, 0.439], ["P", 0.1184, 0.3779, 0.3876], ["P", 0.3745, 0.1298, 0.3892], ["P", 0.1255, 0.8552, 0.3922], ["P", 0.3938, 0.6283, 0.3931], ["P", 0.6276, 0.3611, 0.3881], ["P", 0.8952, 0.1243, 0.3893], ["P", 0.6133, 0.8793, 0.3961], ["P", 0.8816, 0.635, 0.3905], ["Ga", 0.0033, 0.2508, 0.345], ["In", 0.244, 0.9942, 0.3477], ["Ga", 0.0024, 0.7513, 0.3467], ["In", 0.2578, 0.5076, 0.3467], ["Ga", 0.4986, 0.2463, 0.3458], ["In", 0.7465, 0.0016, 0.3482], ["Ga", 0.5038, 0.754, 0.3484], ["In", 0.7522, 0.5037, 0.3465], ["P", 0.1144, 0.125, 0.3031], ["P", 0.3856, 0.375, 0.3031], ["P", 0.1144, 0.625, 0.3031], ["P", 0.3856, 0.875, 0.3031], ["P", 0.6144, 0.125, 0.3031], ["P", 0.8856, 0.375, 0.3031], ["P", 0.6144, 0.625, 0.3031], ["P", 0.8856, 0.875, 0.3031], ["Ga", 0.0, 0.0, 0.2598], ["In", 0.25, 0.25, 0.2598], ["Ga", 0.0, 0.5, 0.2598], ["In", 0.25, 0.75, 0.2598], ["Ga", 0.5, 0.0, 0.2598], ["In", 0.75, 0.25, 0.2598], ["Ga", 0.5, 0.5, 0.2598], ["In", 0.75, 0.75, 0.2598], ["P", 0.1144, 0.375, 0.2165], ["P", 0.3856, 0.125, 0.2165], ["P", 0.1144, 0.875, 0.2165], ["P", 0.3856, 0.625, 0.2165], ["P", 0.6144, 0.375, 0.2165], ["P", 0.8856, 0.125, 0.2165], ["P", 0.6144, 0.875, 0.2165], ["P", 0.8856, 0.625, 0.2165], ["Ga", 0.0, 0.25, 0.1732], ["In", 0.25, 0.0, 0.1732], ["Ga", 0.0, 0.75, 0.1732], ["In", 0.25, 0.5, 0.1732], ["Ga", 0.5, 0.25, 0.1732], ["In", 0.75, 0.0, 0.1732], ["Ga", 0.5, 0.75, 0.1732], ["In", 0.75, 0.5, 0.1732], ["P", 0.1144, 0.125, 0.1299], ["P", 0.3856, 0.375, 0.1299], ["P", 0.1144, 0.625, 0.1299], ["P", 0.3856, 0.875, 0.1299], ["P", 0.6144, 0.125, 0.1299], ["P", 0.8856, 0.375, 0.1299], ["P", 0.6144, 0.625, 0.1299], ["P", 0.8856, 0.875, 0.1299], ["Ga", 0.0007, 0.9981, 0.0866], ["In", 0.2528, 0.2491, 0.0833], ["Ga", 0.0051, 0.4948, 0.0877], ["In", 0.2536, 0.7488, 0.0868], ["Ga", 0.4927, 0.0085, 0.0856], ["In", 0.755, 0.2471, 0.0858], ["Ga", 0.4998, 0.4997, 0.0866], ["In", 0.7528, 0.7496, 0.0877], ["P", 0.1163, 0.3806, 0.0403], ["P", 0.3848, 0.1308, 0.034], ["P", 0.1229, 0.8811, 0.0436], ["P", 0.3856, 0.6219, 0.0431], ["P", 0.6252, 0.3795, 0.0424], ["P", 0.8872, 0.1184, 0.0402], ["P", 0.6208, 0.8875, 0.0489], ["P", 0.8982, 0.6263, 0.0468], ["Ga", 0.0038, 0.2455, 0.9994], ["In", 0.2189, 0.02, 0.9921], ["Ga", 0.0154, 0.7465, 0.0035], ["In", 0.2377, 0.5194, 0.9931], ["Ga", 0.5335, 0.2529, 0.9939], ["In", 0.7342, 0.0088, 0.998], ["Ga", 0.5123, 0.7613, 0.0087], ["In", 0.7515, 0.5265, 0.0032], ["O", 0.4116, 0.0678, 0.8142], ["O", 0.8808, 0.8045, 0.7698], ["Mg", 0.6911, 0.2083, 0.6589], ["O", 0.2118, 0.2417, 0.7255], ["O", 0.24, 0.24, 0.4982], ["O", 0.4749, 0.0887, 0.479], ["Ho", 0.3122, 0.548, 0.6316], ["Ho", 0.6998, 0.3335, 0.5769], ["Ho", 0.7433, 0.731, 0.5525], ["O", 0.114, 0.1589, 0.9681], ["O", 0.1739, 0.9236, 0.9379], ["O", 0.3362, 0.1753, 0.607], ["O", 0.1132, 0.6059, 0.4589], ["Ho", 0.0267, 0.2845, 0.5146], ["Mg", 0.77, 0.756, 0.9412], ["O", 0.7003, 0.6804, 0.8169], ["Mg", 0.1665, 0.0625, 0.7244], ["Ho", 0.272, 0.9455, 0.8406], ["O", 0.6081, 0.1243, 0.9713], ["Ho", 0.5266, 0.7385, 0.8477], ["O", 0.4904, 0.3033, 0.8206], ["O", 0.8758, 0.3711, 0.5485], ["Ho", 0.7829, 0.5839, 0.8715], ["O", 0.6422, 0.6922, 0.9008], ["O", 0.9187, 0.8231, 0.9687], ["Ho", 0.0073, 0.0835, 0.8192], ["O", 0.4538, 0.7941, 0.7149], ["O", 0.6073, 0.0158, 0.7558], ["Ho", 0.3361, 0.8636, 0.667], ["O", 0.9207, 0.6244, 0.5412], ["Mg", 0.7917, 0.7451, 0.6678], ["O", 0.2156, 0.8744, 0.6149], ["O", 0.2054, 0.4199, 0.8007], ["O", 0.9111, 0.3184, 0.9597], ["Mg", 0.8041, 0.6463, 0.7684], ["O", 0.7105, 0.7911, 0.6183], ["Ho", 0.4917, 0.5807, 0.5295], ["O", 0.0592, 0.1283, 0.5505], ["Ho", 0.1436, 0.2419, 0.9065], ["O", 0.403, 0.8696, 0.8862], ["Mg", 0.6193, 0.1769, 0.7354], ["O", 0.9094, 0.6293, 0.6444], ["Ho", 0.7824, 0.4948, 0.5002], ["O", 0.1216, 0.4236, 0.5457], ["Ho", 0.7969, 0.8562, 0.8309], ["O", 0.6864, 0.2466, 0.7863], ["Ho", 0.5314, 0.271, 0.4858], ["O", 0.5123, 0.2716, 0.5507], ["O", 0.678, 0.4223, 0.7299], ["Mg", 0.5438, 0.7912, 0.6126], ["Ho", 0.4227, 0.9384, 0.7586], ["O", 0.5815, 0.4906, 0.4769], ["O", 0.9796, 0.5765, 0.8744], ["O", 0.9266, 0.4032, 0.4593], ["O", 0.4431, 0.51, 0.6815], ["O", 0.5303, 0.2273, 0.6873], ["Ho", 0.2961, 0.772, 0.9301], ["O", 0.7331, 0.6478, 0.7118], ["Mg", 0.5644, 0.3944, 0.684], ["Ho", 0.6184, 0.4311, 0.8001], ["Ho", 0.0549, 0.782, 0.6367], ["O", 0.9906, 0.3448, 0.8822], ["Ho", 0.8279, 0.4798, 0.6784], ["O", 0.8188, 0.0359, 0.8079], ["O", 0.5329, 0.7529, 0.5541], ["O", 0.8092, 0.5594, 0.9422], ["Ho", 0.9837, 0.9268, 0.9151], ["O", 0.0025, 0.2711, 0.794], ["Mg", 0.2964, 0.4975, 0.9001], ["Ho", 0.8237, 0.2504, 0.9024], ["Ho", 0.9777, 0.9521, 0.5253], ["O", 0.3385, 0.0282, 0.7045], ["Ho", 0.4875, 0.0851, 0.5802], ["Ho", 0.8031, 0.9675, 0.6126], ["Ho", 0.2976, 0.6047, 0.811], ["O", 0.4566, 0.5402, 0.8729], ["O", 0.8424, 0.486, 0.7971], ["O", 0.5194, 0.3665, 0.9521], ["Ho", 0.8442, 0.3049, 0.7573], ["O", 0.1401, 0.8427, 0.5245], ["O", 0.8008, 0.9111, 0.5487], ["Ho", 0.6137, 0.095, 0.8208], ["O", 0.8776, 0.7846, 0.8847], ["Ho", 0.3396, 0.1984, 0.6744], ["Ho", 0.8244, 0.984, 0.736], ["Ho", 0.0815, 0.8231, 0.7586], ["Ho", 0.5612, 0.9747, 0.9172], ["O", 0.2285, 0.6531, 0.8746], ["Ho", 0.5342, 0.6283, 0.7232], ["O", 0.1372, 0.1152, 0.6616], ["O", 0.8979, 0.899, 0.4615], ["O", 0.3426, 0.9007, 0.4548], ["O", 0.2203, 0.9547, 0.774], ["Ho", 0.3256, 0.8117, 0.5632], ["O", 0.7303, 0.6825, 0.4881], ["O", 0.8541, 0.901, 0.6761], ["O", 0.3834, 0.4872, 0.5747], ["O", 0.4472, 0.8444, 0.9661], ["O", 0.1764, 0.421, 0.9382], ["O", 0.3931, 0.7172, 0.624], ["Ho", 0.2563, 0.0383, 0.493], ["O", 0.7803, 0.1695, 0.7088], ["O", 0.9391, 0.102, 0.8892], ["Ho", 0.5416, 0.5622, 0.9364], ["O", 0.727, 0.9268, 0.9415], ["O", 0.1482, 0.802, 0.6954], ["Mg", 0.1177, 0.3478, 0.7551], ["O", 0.328, 0.0011, 0.5511], ["O", 0.3152, 0.3162, 0.8811], ["O", 0.929, 0.3711, 0.6346], ["O", 0.689, 0.1357, 0.6055], ["O", 0.1823, 0.1299, 0.85], ["O", 0.1102, 0.6608, 0.7978], ["O", 0.107, 0.6438, 0.9714], ["O", 0.7219, 0.287, 0.4896], ["O", 0.6709, 0.5194, 0.5553], ["Ho", 0.9981, 0.4961, 0.9353], ["O", 0.6871, 0.3786, 0.6426], ["Mg", 0.0682, 0.7161, 0.8549], ["Ho", 0.9832, 0.5, 0.59], ["O", 0.6222, 0.914, 0.8517], ["O", 0.2174, 0.3712, 0.6348], ["Ho", 0.1612, 0.0491, 0.6], ["O", 0.6327, 0.6667, 0.9854], ["O", 0.6248, 0.1545, 0.8861], ["O", 0.4807, 0.5634, 0.7821], ["O", 0.3766, 0.7892, 0.8064], ["O", 0.0696, 0.0658, 0.4713], ["O", 0.357, 0.5911, 0.9485], ["Ho", 0.5166, 0.3174, 0.8865], ["Ho", 0.0194, 0.4525, 0.8262], ["O", 0.398, 0.3804, 0.4518], ["O", 0.9814, 0.3949, 0.7179], ["O", 0.0083, 0.0227, 0.7505], ["O", 0.3149, 0.6736, 0.5093], ["Ho", 0.1172, 0.6435, 0.5247], ["O", 0.6959, 0.4056, 0.8718], ["O", 0.4735, 0.9436, 0.6224], ["Ho", 0.0709, 0.2936, 0.6671], ["Ho", 0.2922, 0.3271, 0.5645], ["Ho", 0.3111, 0.2476, 0.8174], ["O", 0.0703, 0.8944, 0.8476], ["O", 0.1402, 0.6358, 0.5976], ["O", 0.9898, 0.9357, 0.5995]]}, "structure_after_r2scan": {"lattice_angstrom": [[11.355, 0.0, 0.0], [0.0, 11.355, 0.0], [0.0, 0.0, 32.779]], "sites_fractional": [["Ga", 0.9947, 0.9753, 0.4303], ["In", 0.252, 0.2728, 0.4362], ["Ga", 0.0052, 0.5071, 0.4288], ["In", 0.2546, 0.7216, 0.4489], ["Ga", 0.4571, 0.9824, 0.4348], ["In", 0.7885, 0.2707, 0.4327], ["Ga", 0.4972, 0.4759, 0.4297], ["In", 0.7693, 0.7697, 0.4402], ["P", 0.113, 0.3739, 0.3885], ["P", 0.3693, 0.1259, 0.3899], ["P", 0.1209, 0.85, 0.3933], ["P", 0.39, 0.6237, 0.3951], ["P", 0.6225, 0.3602, 0.3883], ["P", 0.8921, 0.1206, 0.3902], ["P", 0.6083, 0.8744, 0.3975], ["P", 0.8791, 0.6316, 0.3906], ["Ga", 0.0001, 0.2474, 0.3453], ["In", 0.24, 0.9899, 0.3481], ["Ga", 0.9999, 0.7485, 0.3468], ["In", 0.2544, 0.5039, 0.3477], ["Ga", 0.4953, 0.2431, 0.3462], ["In", 0.7429, 0.9972, 0.3491], ["Ga", 0.5007, 0.7504, 0.3491], ["In", 0.7493, 0.5011, 0.3466], ["P", 0.1144, 0.125, 0.3031], ["P", 0.3856, 0.375, 0.3031], ["P", 0.1144, 0.625, 0.3031], ["P", 0.3856, 0.875, 0.3031], ["P", 0.6144, 0.125, 0.3031], ["P", 0.8856, 0.375, 0.3031], ["P", 0.6144, 0.625, 0.3031], ["P", 0.8856, 0.875, 0.3031], ["Ga", 0.0, 0.0, 0.2598], ["In", 0.25, 0.25, 0.2598], ["Ga", 0.0, 0.5, 0.2598], ["In", 0.25, 0.75, 0.2598], ["Ga", 0.5, 0.0, 0.2598], ["In", 0.75, 0.25, 0.2598], ["Ga", 0.5, 0.5, 0.2598], ["In", 0.75, 0.75, 0.2598], ["P", 0.1144, 0.375, 0.2165], ["P", 0.3856, 0.125, 0.2165], ["P", 0.1144, 0.875, 0.2165], ["P", 0.3856, 0.625, 0.2165], ["P", 0.6144, 0.375, 0.2165], ["P", 0.8856, 0.125, 0.2165], ["P", 0.6144, 0.875, 0.2165], ["P", 0.8856, 0.625, 0.2165], ["Ga", 0.0, 0.25, 0.1732], ["In", 0.25, 0.0, 0.1732], ["Ga", 0.0, 0.75, 0.1732], ["In", 0.25, 0.5, 0.1732], ["Ga", 0.5, 0.25, 0.1732], ["In", 0.75, 0.0, 0.1732], ["Ga", 0.5, 0.75, 0.1732], ["In", 0.75, 0.5, 0.1732], ["P", 0.1144, 0.125, 0.1299], ["P", 0.3856, 0.375, 0.1299], ["P", 0.1144, 0.625, 0.1299], ["P", 0.3856, 0.875, 0.1299], ["P", 0.6144, 0.125, 0.1299], ["P", 0.8856, 0.375, 0.1299], ["P", 0.6144, 0.625, 0.1299], ["P", 0.8856, 0.875, 0.1299], ["Ga", 0.9996, 0.9979, 0.086], ["In", 0.2585, 0.2458, 0.0822], ["Ga", 0.002, 0.4974, 0.0876], ["In", 0.2526, 0.7484, 0.086], ["Ga", 0.4938, 0.0073, 0.0845], ["In", 0.7554, 0.2463, 0.0851], ["Ga", 0.4968, 0.5018, 0.0863], ["In", 0.7485, 0.754, 0.0862], ["P", 0.1148, 0.378, 0.0426], ["P", 0.3911, 0.1259, 0.0305], ["P", 0.1172, 0.8771, 0.0426], ["P", 0.3784, 0.6171, 0.0416], ["P", 0.6239, 0.3832, 0.0436], ["P", 0.8835, 0.1129, 0.0398], ["P", 0.6152, 0.8879, 0.0445], ["P", 0.8921, 0.6261, 0.0454], ["Ga", 0.0049, 0.2438, 0.0021], ["In", 0.2132, 0.0128, 0.9907], ["Ga", 0.0026, 0.7485, 0.0008], ["In", 0.2208, 0.5115, 0.9915], ["Ga", 0.5481, 0.2591, 0.9925], ["In", 0.7296, 0.0122, 0.9922], ["Ga", 0.5009, 0.7567, 0.0061], ["In", 0.7421, 0.5285, 0.0016], ["O", 0.378, 0.0526, 0.8097], ["O", 0.8502, 0.7866, 0.7704], ["Mg", 0.6657, 0.1866, 0.6602], ["O", 0.1815, 0.2239, 0.7247], ["O", 0.2272, 0.2316, 0.5001], ["O", 0.4584, 0.0823, 0.4802], ["Ho", 0.2935, 0.5302, 0.6318], ["Ho", 0.6863, 0.3156, 0.5787], ["Ho", 0.7303, 0.7144, 0.5524], ["O", 0.1118, 0.1562, 0.9699], ["O", 0.1548, 0.9142, 0.9379], ["O", 0.3178, 0.1569, 0.6078], ["O", 0.1043, 0.5961, 0.4611], ["Ho", 0.0112, 0.2682, 0.5156], ["Mg", 0.7474, 0.7566, 0.9381], ["O", 0.6724, 0.6524, 0.8159], ["Mg", 0.1407, 0.0443, 0.7239], ["Ho", 0.2445, 0.9288, 0.8374], ["O", 0.6703, 0.1774, 0.9659], ["Ho", 0.4941, 0.7005, 0.8423], ["O", 0.462, 0.2867, 0.823], ["O", 0.8611, 0.3523, 0.5496], ["Ho", 0.7526, 0.5595, 0.8717], ["O", 0.6173, 0.6842, 0.8978], ["O", 0.8988, 0.8244, 0.9675], ["Ho", 0.9772, 0.0667, 0.8193], ["O", 0.4331, 0.7728, 0.7137], ["O", 0.579, 0.9941, 0.7568], ["Ho", 0.3182, 0.8436, 0.6659], ["O", 0.9063, 0.6052, 0.5433], ["Mg", 0.7731, 0.7272, 0.6685], ["O", 0.1981, 0.8545, 0.6141], ["O", 0.1724, 0.4021, 0.8008], ["O", 0.9156, 0.3233, 0.9633], ["Mg", 0.7786, 0.6243, 0.7683], ["O", 0.6961, 0.7744, 0.6179], ["Ho", 0.4768, 0.5615, 0.5323], ["O", 0.0417, 0.113, 0.5521], ["Ho", 0.1148, 0.2311, 0.9075], ["O", 0.3648, 0.8351, 0.8817], ["Mg", 0.5881, 0.1548, 0.7365], ["O", 0.8915, 0.6099, 0.6454], ["Ho", 0.7694, 0.479, 0.5024], ["O", 0.1043, 0.4033, 0.5482], ["Ho", 0.7608, 0.8342, 0.8309], ["O", 0.6528, 0.2261, 0.7873], ["Ho", 0.5219, 0.2608, 0.4881], ["O", 0.5037, 0.2549, 0.5528], ["O", 0.6481, 0.407, 0.7324], ["Mg", 0.5284, 0.7709, 0.6126], ["Ho", 0.3945, 0.9165, 0.7574], ["O", 0.5714, 0.479, 0.4802], ["O", 0.946, 0.5681, 0.8707], ["O", 0.9163, 0.3959, 0.4612], ["O", 0.4234, 0.4957, 0.682], ["O", 0.5029, 0.2092, 0.6877], ["Ho", 0.264, 0.7537, 0.929], ["O", 0.7107, 0.6263, 0.7112], ["Mg", 0.542, 0.3762, 0.6848], ["Ho", 0.5892, 0.4111, 0.8025], ["Ho", 0.0394, 0.7602, 0.6347], ["O", 0.9668, 0.3408, 0.8844], ["Ho", 0.808, 0.4603, 0.6785], ["O", 0.7907, 0.0143, 0.8111], ["O", 0.5226, 0.7333, 0.5542], ["O", 0.7913, 0.5408, 0.9394], ["Ho", 0.9693, 0.9206, 0.9135], ["O", 0.9681, 0.251, 0.7952], ["Mg", 0.2767, 0.4797, 0.8983], ["Ho", 0.8065, 0.2476, 0.9156], ["Ho", 0.9665, 0.9358, 0.5264], ["O", 0.314, 0.0087, 0.7028], ["Ho", 0.4687, 0.07, 0.5811], ["Ho", 0.7864, 0.9483, 0.6132], ["Ho", 0.2576, 0.5914, 0.8078], ["O", 0.442, 0.521, 0.8732], ["O", 0.8135, 0.4623, 0.7981], ["O", 0.501, 0.364, 0.9521], ["Ho", 0.8099, 0.2877, 0.7587], ["O", 0.1202, 0.8184, 0.5285], ["O", 0.7906, 0.8923, 0.5494], ["Ho", 0.5745, 0.0753, 0.8215], ["O", 0.8535, 0.7816, 0.8843], ["Ho", 0.3135, 0.1813, 0.6745], ["Ho", 0.7939, 0.9664, 0.7378], ["Ho", 0.0502, 0.8087, 0.7549], ["Ho", 0.5226, 0.9258, 0.9094], ["O", 0.1982, 0.6261, 0.8709], ["Ho", 0.5133, 0.6085, 0.7248], ["O", 0.1143, 0.0987, 0.6605], ["O", 0.8901, 0.8908, 0.4629], ["O", 0.3334, 0.8919, 0.4566], ["O", 0.1914, 0.9319, 0.7714], ["Ho", 0.3124, 0.7981, 0.5631], ["O", 0.7268, 0.6663, 0.4883], ["O", 0.8257, 0.8871, 0.6781], ["O", 0.3648, 0.4667, 0.576], ["O", 0.4217, 0.8254, 0.9626], ["O", 0.1554, 0.4119, 0.9376], ["O", 0.3747, 0.6979, 0.6225], ["Ho", 0.2508, 0.0341, 0.4929], ["O", 0.75, 0.1499, 0.7111], ["O", 0.9215, 0.1014, 0.8973], ["Ho", 0.5187, 0.5539, 0.9357], ["O", 0.6897, 0.9203, 0.9401], ["O", 0.1257, 0.7832, 0.6934], ["Mg", 0.0845, 0.3234, 0.7564], ["O", 0.3109, 0.9869, 0.5512], ["O", 0.289, 0.3001, 0.882], ["O", 0.9094, 0.3532, 0.6353], ["O", 0.6693, 0.114, 0.6067], ["O", 0.153, 0.1161, 0.8497], ["O", 0.0814, 0.654, 0.7942], ["O", 0.0935, 0.6448, 0.9677], ["O", 0.7106, 0.2743, 0.4896], ["O", 0.657, 0.5005, 0.5574], ["Ho", 0.9841, 0.4951, 0.9321], ["O", 0.6683, 0.3576, 0.6443], ["Mg", 0.0378, 0.7047, 0.8516], ["Ho", 0.9661, 0.4808, 0.5909], ["O", 0.5826, 0.886, 0.8457], ["O", 0.2003, 0.3508, 0.6368], ["Ho", 0.1429, 0.0293, 0.6003], ["O", 0.6209, 0.6625, 0.9821], ["O", 0.5339, 0.1086, 0.8872], ["O", 0.4542, 0.5509, 0.7844], ["O", 0.3449, 0.7703, 0.8033], ["O", 0.0629, 0.0522, 0.4739], ["O", 0.335, 0.5787, 0.9461], ["Ho", 0.488, 0.2928, 0.8893], ["Ho", 0.9875, 0.4315, 0.8271], ["O", 0.392, 0.371, 0.4542], ["O", 0.9517, 0.3726, 0.7183], ["O", 0.979, 0.0058, 0.7519], ["O", 0.3023, 0.659, 0.5121], ["Ho", 0.1041, 0.6255, 0.5268], ["O", 0.6717, 0.3779, 0.8744], ["O", 0.4523, 0.9223, 0.6208], ["Ho", 0.0504, 0.2758, 0.6679], ["Ho", 0.2717, 0.3096, 0.5665], ["Ho", 0.2832, 0.2328, 0.8197], ["O", 0.0501, 0.8839, 0.8489], ["O", 0.1233, 0.6112, 0.5999], ["O", 0.9735, 0.9184, 0.6011]]}, "definitions": "The barrier for holes is the channel's valence edge less the insulator's, and that for electrons is the insulator's conduction edge less the channel's. By our own rule, the glass's valence edge passes over one filled level for every 20 anions, which in oxides usually puts it 0.2 to 0.7 eV under the highest, and with nitrogen can put it further. Its conduction edge passes over up to as many empty levels that are spread over fewer than ten atoms.", "run_times": ["r²SCAN and HSE06 on the channel's crystal in our DFT code (8 atoms): 85 s on 16 vCPUs (Intel Xeon).", "melt, quench and vibrations of the glass with PET-MAD, 6 runs (96 atoms): 2,097 to 2,269 s each on 4 vCPUs (AMD EPYC).", "r²SCAN relaxation of the glass in our DFT code, 6 runs (96 atoms): 159 to 486 s each on 16 vCPUs (AMD EPYC, Intel Xeon).", "levels of the glass in our DFT code, once with HSE06 and twice with dielectric-dependent PBE0, 6 runs (96 atoms): 196 to 434 s each on 16 vCPUs (AMD EPYC, Intel Xeon).", "melt and quench of the insulator on the channel with PET-MAD, 10 runs (232 atoms): 921 to 1,256 s each on 16 vCPUs (AMD EPYC).", "r²SCAN relaxation of the stack in our DFT code, 10 runs (232 atoms): 219 to 548 s each on 16 vCPUs (AMD EPYC, Intel Xeon)."]}